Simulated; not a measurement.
{"step": "H in the O vacancy → the vacancy + H on a nearby anion, in a cell of charge +1", "site": "a vacancy of O", "place": "0.4 Å into the amorphous Al₂O₃ from interface 1, the upper cation-terminated (001) face of InAs under Al₂O₃", "stack": "Al₂O₃ on In-terminated InAs(001)", "series": ["the reactions of one O vacancy (at O90, a vacancy of O) in a stack of Al₂O₃ on In-terminated InAs(001), by the reagent"], "model": "The clean cell has 256 atoms and is 12.2 × 12.2 Å in the plane. It repeats 16 Å of InAs and 13 Å of amorphous Al₂O₃, with no vacuum. The cell is a periodic stack of 16 Å of InAs(001), at its own r²SCAN lattice in the plane, and 13 Å of amorphous Al₂O₃, of about 3.2 g/cm³. The channel's two faces have 34 In–O and 2 In–H bonds. The film has just enough oxygen to close every shell. The learned potentials NEP89 and PET-MAD melted the film and cooled it over about 140 ps, with restraints that kept the faces' chosen bonds, the layers and a small dipole, and kept it from crystallising. It was chosen from several such quenches for a clean gap and a weak field in the channel, in r²SCAN. r²SCAN made and undid 24 defects in it, to let it settle, and relaxed its atoms and its period. A real interface has many local structures, and this is only one model.", "method": "Plane-wave PAW DFT in our DFT code, with waves that fade out about a cutoff of 510 eV and end at 561, the one k-point (¼, ¼, ¼) and 0.01 eV of Gaussian smearing. A model of springs sketched routes for this step, with its possible partners and the sides from which they meet. A learned potential followed those, and proposed 4 routes. The meta-GGA r²SCAN took a single point at each one's top, and relaxed the ends of the lowest 3, with all atoms free in a fixed lattice. It ran a climbing-image nudged elastic band of five inner images on 1 of them. The screened hybrid HSE06 then relaxed that route's ends and band again. The values in the double range-separated hybrid HISS are single points on HSE06's structures. A charge's periodic images are removed by this study's own solution of Komsa and Pasquarello's model for layered dielectrics. A band edge is the bulk's in the same functional, lined up by the potential in its layer. Every functional's start, top and end were solved with a search for lower electronic states. This is one step at one site of one model, and another mechanism can be lower. The energies have no vibrations, tunnelling or temperature.", "known_errors": "Against 10 measured activation energies of H₂'s reaction with dangling bonds and of the H's loss, with zero-point terms, HSE06 was 0.35 eV off on average (16% of their size). That missed our marks, but beat predicting no change between like cases. The others' mean misses were: HISS 0.36 eV (17%), r²SCAN 0.39 eV (18%). At the Si and Ge of a channel, its barriers counted from H₂ in the gas were on average 0.33 eV too low (21%), and its energies to free an H atom 0.48 eV too high (18%). Some of the measured barriers count from H₂ dissolved in the oxide, which could move that first error by 0.1 eV (6%) either way. Those are all in Si, SiGe, SiC or SiO₂, and no other material's, passivant's or step's energy was checked. In 162 cases drawn at random, a wider search from another seed found a top over 0.1 eV lower in r²SCAN for 11, by up to 1.05 eV (65% of its barrier). In 124 cases, VASP's r²SCAN barrier on the same structures differed by 0.01 eV on average (0.9%).", "notes": ["In HSE06 and r²SCAN the program warned that an end may lie above its minimum, which would make the barrier from it too low.", "In r²SCAN an atom over 5 Å away moves by over 0.4 Å between the ends, so the energies may include a change in the stack itself.", "The two paths differ in whether In87–O167 changes, so some of the functionals' spread may come from that."], "conventions": "The reaction energy is the end's less the start's. Each is this route's own local minimum, with the reactants or the products side by side, and their lowest form can lie well under it. Atoms keep their numbers in the clean stack, but for added ones and the site's own H, which follow those, and z runs across the layers. Each near atom is given in one periodic image, so a bond may cross the cell's edge. An IAO charge is an atom's charge in our DFT code's intrinsic atomic orbitals. This thin cell's gap is wider than the bulk's, so it can hold a carrier on atoms that it would leave in a thick layer.", "bonds_in_HSE06": {"broken": ["In82–H257", "In84–O167", "In87–H100", "O148–Al191", "Al192–H257", "O198–Al232"], "formed": ["In82–In87", "H100–Al200", "Al156–O198", "O186–Al255", "O223–H257"]}, "barrier_eV": {"HSE06": 1.7, "HISS": 1.81, "r²SCAN": 1.7}, "reverse_barrier_eV": {"HSE06": 1.14, "HISS": 1.18, "r²SCAN": 1.0}, "reaction_energy_eV": {"HSE06": 0.56, "HISS": 0.63, "r²SCAN": 0.7}, "agreement_of_the_functionals": {"spread_of_the_barrier": "0.11 eV, or 6% of HSE06's barrier", "all_give_the_reaction_energy_one_sign": true}, "paths": {"HSE06": {"distance_along_it_angstrom": [0.0, 1.37, 3.27, 4.68, 6.76, 8.28, 10.28], "uncorrected_energy_eV": [0.0, -0.01, -0.03, 0.44, 1.69, 0.65, 0.55], "lengths_angstrom": {"In82–In87": [4.77, 4.75, 4.66, 4.03, 4.33, 3.19, 3.16], "In82–H257": [1.96, 1.99, 1.76, 2.11, 4.23, 3.8, 3.74], "In84–O167": [2.38, 2.37, 2.68, 2.67, 2.54, 2.58, 3.2], "In87–H100": [1.82, 1.84, 1.86, 2.7, 3.03, 3.21, 3.41], "H100–Al200": [3.32, 3.21, 3.19, 2.52, 2.34, 1.96, 1.94], "O148–Al191": [2.26, 2.23, 2.23, 2.25, 2.39, 2.57, 2.75], "Al156–O198": [2.73, 2.01, 2.0, 2.0, 2.0, 1.98, 1.99], "O186–Al255": [2.68, 2.66, 2.69, 2.7, 2.67, 2.67, 2.19], "Al192–H257": [1.88, 1.88, 3.16, 3.42, 3.06, 3.28, 3.16], "O198–Al232": [2.07, 2.84, 2.84, 2.85, 2.87, 2.89, 2.89], "O223–H257": [3.42, 3.37, 3.39, 3.27, 1.39, 0.97, 0.97]}}, "r²SCAN": {"distance_along_it_angstrom": [0.0, 1.56, 3.3, 4.67, 6.48, 8.22, 10.06], "uncorrected_energy_eV": [0.0, -0.04, -0.01, 0.55, 1.68, 0.79, 0.69], "lengths_angstrom": {"In82–In87": [4.73, 4.72, 4.6, 4.26, 4.29, 3.18, 3.15], "In82–H257": [1.97, 1.98, 1.77, 2.6, 4.23, 3.71, 3.69], "In84–O167": [2.38, 2.41, 2.55, 2.56, 2.49, 2.49, 3.25], "In87–H100": [1.83, 1.86, 1.87, 2.62, 3.03, 3.17, 3.43], "In87–O167": [3.56, 3.67, 3.68, 3.35, 3.23, 3.0, 2.46], "H100–Al200": [3.24, 3.21, 3.16, 2.7, 2.34, 1.93, 1.92], "O148–Al191": [2.24, 2.19, 2.22, 2.25, 2.38, 2.58, 2.79], "Al156–O198": [2.72, 2.01, 2.01, 2.01, 2.0, 1.99, 2.0], "O186–Al255": [2.74, 2.74, 2.75, 2.75, 2.73, 2.71, 2.2], "Al192–H257": [1.87, 1.88, 3.23, 3.3, 3.04, 3.17, 3.1], "O198–Al232": [2.07, 2.82, 2.83, 2.83, 2.86, 2.88, 2.88], "O223–H257": [3.4, 3.35, 3.36, 3.07, 1.39, 0.97, 0.97]}}}, "hydrogen's_vibrations_in_r²SCAN": {"moving_atoms_with_all_others_held": ["H100", "H257"], "harmonic_modes_per_cm": {"start": [473, 686, 716, 838, 1191, 1506], "top": ["1057i", 614, 652, 875, 1053, 1688], "end": [455, 751, 937, 997, 1690, 3535]}, "zero_point_energy_to_add_eV": {"barrier": {"H": -0.033, "D": -0.023}, "reverse_barrier": {"H": -0.216, "D": -0.153}, "reaction_energy": {"H": 0.183, "D": 0.13}}}, "rates": {"about": "Estimates as (kT/h) exp(−barrier/kT), with any zero-point term above, and with no entropy or tunnelling. They are for atoms that already lie as at that end, so the supply of a reactant isn't in them. A barrier under 0.15 eV has none, nor has a path with no top between its ends, or an end that is held or that lies over a dip. The isotope ratio is from the harmonic partition functions of the modes above. An error of 0.1 eV is a factor of 18 at 125 °C, and of 6 at 400 °C.", "forward at 125 °C": {"log10_per_second": {"HSE06": -8.2, "HISS": -9.6, "r²SCAN": -8.2}, "spread_in_decades": 1.4, "rate_over_that_with_D_for_every_moving_H": 1.5}, "forward at 400 °C": {"log10_per_second": {"HSE06": 0.7, "HISS": -0.2, "r²SCAN": 0.7}, "spread_in_decades": 0.9, "rate_over_that_with_D_for_every_moving_H": 1.4}, "reverse at 125 °C": {"log10_per_second": {"HSE06": 1.2, "HISS": 0.7, "r²SCAN": 3.0}, "spread_in_decades": 2.3, "rate_over_that_with_D_for_every_moving_H": 6.4}, "reverse at 400 °C": {"log10_per_second": {"HSE06": 6.2, "HISS": 5.9, "r²SCAN": 7.3}, "spread_in_decades": 1.4, "rate_over_that_with_D_for_every_moving_H": 3.0}}, "electrons_in_HSE06": {"gap of InAs, eV": 0.25, "start": {"iao_charges": {"H257": -0.22, "Al192": 1.26, "In82": 0.66, "In87": 0.61, "O223": -0.93}}, "top": {"iao_charges": {"H257": 0.13, "Al192": 1.35, "In82": 0.68, "In87": 0.44, "O223": -0.85}}, "end": {"iao_charges": {"H257": 0.4, "Al192": 1.32, "In82": 0.34, "In87": 0.5, "O223": -0.76}}}, "ends_in_HSE06": {"start": [{"atom": "H257", "bonds_angstrom": {"Al192": 1.88, "In82": 1.964}, "bond_angles_degrees": [142.9]}, {"atom": "Al192", "bonds_angstrom": {"O167": 1.782, "O95": 1.833, "O216": 1.865, "H257": 1.88, "O212": 1.982}}, {"atom": "In82", "bonds_angstrom": {"H257": 1.964, "O94": 2.085, "As73": 2.583, "As74": 2.661}, "bond_angles_degrees": [85.5, 97.5, 108.5, 112.2, 117.5, 134.9]}, {"atom": "In87", "bonds_angstrom": {"H100": 1.819, "O99": 2.119, "As77": 2.611, "As76": 2.617}, "bond_angles_degrees": [82.3, 92.9, 98.8, 108.0, 118.7, 141.6]}, {"atom": "O223", "bonds_angstrom": {"Al128": 1.687, "Al231": 1.727}, "bond_angles_degrees": [123.5]}], "end": [{"atom": "H257", "bonds_angstrom": {"O223": 0.966}}, {"atom": "Al192", "bonds_angstrom": {"O167": 1.705, "O95": 1.776, "O216": 1.802, "O212": 1.84}, "bond_angles_degrees": [89.5, 91.4, 97.8, 108.6, 117.5, 132.9]}, {"atom": "In82", "bonds_angstrom": {"O94": 2.189, "As73": 2.69, "As74": 2.69, "In87": 3.156}, "bond_angles_degrees": [99.9, 102.0, 103.0, 108.8, 113.4, 125.9]}, {"atom": "In87", "bonds_angstrom": {"O99": 2.211, "As76": 2.644, "As77": 2.774, "In82": 3.156}, "bond_angles_degrees": [92.8, 93.7, 100.1, 106.5, 108.2, 150.3]}, {"atom": "O223", "bonds_angstrom": {"H257": 0.966, "Al128": 1.799, "Al231": 1.882}, "bond_angles_degrees": [108.5, 111.3, 127.1]}]}, "near_atoms_in_HSE06_angstrom": {"start": {"H257": [-1.81, -0.18, -1.32], "O223": [0.06, 0.03, 1.54], "In87": [1.17, 1.42, -2.86], "Al231": [0.35, -1.56, 2.15], "Al128": [0.89, 1.4, 2.06], "O228": [2.72, 0.21, -0.1], "O244": [1.27, -2.31, 0.83], "Al192": [-2.48, 1.13, -0.16], "O216": [-2.85, -0.2, 1.1], "O167": [-1.48, 2.49, -0.75], "Al134": [2.76, -1.32, 0.66], "Al205": [-2.54, -1.95, 1.11], "O130": [-1.22, -2.45, 2.19], "O148": [2.14, 2.57, 1.51], "O133": [-0.21, 2.75, 2.42], "O94": [-3.06, -2.49, -0.51], "Al200": [2.54, 3.11, -0.11], "O166": [1.99, 0.99, 3.39], "O171": [1.24, -1.5, 3.68], "In82": [-2.32, -1.79, -2.33], "O212": [-3.04, 2.3, 1.34], "Al204": [-1.92, 2.84, 2.62], "H100": [2.58, 2.46, -3.36], "Al169": [-3.55, 0.58, 2.58], "O95": [-4.04, 1.7, -0.94], "Al191": [3.57, 1.56, 2.94], "In84": [-2.46, 4.0, -2.31], "Al113": [-4.25, 3.01, 0.23], "Al156": [1.63, -2.9, 4.71], "O198": [3.02, -0.74, 5.63], "Al232": [4.98, -0.09, 5.68], "Al255": [-2.02, 0.87, 7.82], "O186": [0.36, 1.77, 8.64]}, "top, those over 0.1 Å from the start": {"H257": [0.0, 0.0, 0.0], "O223": [0.12, 0.05, 1.39], "In87": [0.76, 0.48, -1.71], "Al192": [-2.69, 1.45, -0.02], "O216": [-2.87, 0.0, 1.07], "O167": [-1.58, 2.5, -0.81], "Al205": [-2.55, -1.78, 1.05], "O130": [-1.28, -2.33, 2.16], "O94": [-3.06, -2.28, -0.6], "O171": [1.13, -1.44, 3.62], "In82": [-2.42, -2.31, -2.59], "O212": [-3.15, 2.57, 1.35], "Al204": [-1.98, 2.96, 2.64], "H100": [2.89, 2.53, -2.43], "Al169": [-3.65, 0.66, 2.62], "O95": [-4.2, 1.87, -0.86], "Al191": [3.53, 1.56, 3.05], "In84": [-2.03, 3.76, -2.97], "Al113": [-4.4, 3.28, 0.21], "Al156": [1.66, -2.7, 4.82], "O198": [2.59, -1.11, 5.6], "Al232": [5.27, -0.08, 5.69]}, "end, those over 0.1 Å from the start": {"H257": [0.15, -0.13, 0.5], "O223": [0.19, -0.06, 1.46], "In87": [0.11, 0.83, -2.28], "Al231": [0.41, -1.78, 2.18], "Al128": [1.05, 1.44, 1.96], "O228": [2.69, 0.22, 0.09], "Al192": [-2.66, 1.25, 0.02], "O167": [-1.31, 2.08, -0.62], "O148": [2.06, 2.68, 1.29], "O133": [-0.17, 2.64, 2.45], "O94": [-2.99, -2.37, -0.55], "Al200": [2.56, 3.01, -0.42], "In82": [-1.87, -1.63, -2.28], "O212": [-3.07, 2.43, 1.36], "H100": [2.98, 2.67, -2.28], "O95": [-4.11, 1.76, -0.86], "Al191": [3.69, 1.48, 3.15], "In84": [-2.53, 4.27, -2.61], "Al113": [-4.27, 3.17, 0.22], "Al156": [1.74, -2.75, 4.85], "O198": [2.67, -1.15, 5.6], "Al232": [5.37, -0.14, 5.74], "Al255": [-1.81, 0.92, 7.91], "O186": [0.2, 1.67, 8.36]}}, "run_times": ["r²SCAN relaxation in our DFT code (256 atoms): 126 s on 16 vCPUs (AMD EPYC).", "r²SCAN single point with a search for lower states in our DFT code, 4 runs (256 atoms): 110 to 255 s each on 32 vCPUs (AMD EPYC, AMD EPYC 9755, Intel Xeon).", "sketches of the reaction's routes from a model of springs: 5 s on 2 vCPUs (AMD EPYC).", "searches for saddles and their ends with a learned potential, and not DFT (256 atoms): 46 s on one shared H100.", "r²SCAN single point in our DFT code, 4 runs (256 atoms): 84 to 201 s each on 16 vCPUs (Intel Xeon, Intel Xeon 6975P-C).", "r²SCAN relaxation of a reaction's end in our DFT code, 6 runs (256 atoms): 181 to 770 s each on 16 vCPUs (AMD EPYC, Intel Xeon).", "r²SCAN elastic band in our DFT code (256 atoms): 1,854 s on 32 vCPUs (AMD EPYC).", "HSE06 relaxation in our DFT code (256 atoms): 28 s on one H100.", "HSE06 single point with a search for lower states in our DFT code (256 atoms): 52 s on one H200.", "HSE06 relaxation of a reaction's end in our DFT code, 2 runs (256 atoms): 268 to 328 s each on 32 vCPUs (AMD EPYC).", "HSE06 elastic band in our DFT code (256 atoms): 160 s on one H100.", "HSE06 single point with a search for lower states in our DFT code, 3 runs (256 atoms): 49 to 50 s each on one H100.", "HISS single point with a search for lower states in our DFT code, 3 runs (256 atoms): 62 to 66 s each on one H100.", "HISS single point with a search for lower states in our DFT code (256 atoms): 79 s on one H200.", "r²SCAN displacements of hydrogen in our DFT code, 3 runs (256 atoms): 597 to 879 s each on 16 vCPUs (AMD EPYC, AMD EPYC 9755, Intel Xeon 6975P-C)."]}